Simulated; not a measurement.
{"formula": "C2H6FeO6", "space_group": "P2_1/c", "property": "refractive index and optical absorption", "method": {"name": "r²SCAN+U+rVV10 by independent particles, moved to HSE06's gap, without excitons, local fields, phonons or spin–orbit coupling", "program": "dft", "known_error": "We have no test on magnets, and in our tests on 54 other crystals with direct gaps over 1.2 eV, it missed the refractive index measured below the gap by 3% on average."}, "notes": ["In a magnet one shift for all transitions is crude, and those within an ion's own shell, which colour many such crystals, are missing.", "The onsets share the error of HSE06's gap. In our tests on 44 magnetic insulators of 3d metals, HSE06 missed the measured gap, mostly an edge of absorption, by 0.7 eV on average, and was usually too wide.", "Coordinates of k are in the reciprocal axes of the conventional cell.", "The remaining notes are on the crystal's structure and ground state.", "In our tests on oxides, the gap in r²SCAN with a U missed measured ones by 0.5 eV on average, and was about as often too wide as too narrow.", "r²SCAN+U+rVV10 can choose the wrong magnetic order, or give one to a crystal that really has none."], "values": {"refractive_index_at_long_wavelengths": 1.58, "electronic_permittivity": 2.5, "refractive_index_at_589_nm": 1.6, "refractive_index_at_589_nm_by_polarisation": {"at 39° from c": 1.57, "along b": 1.57, "at 32° from a": 1.66}, "birefringence_at_long_wavelengths": 0.089, "birefringence_at_589_nm": 0.097, "abbe_number": 44, "onset_of_direct_absorption_at_1_per_μm_eV": 4.04, "onset_above_band_gap_eV": 0.44, "onset_of_direct_absorption_at_10_per_μm_eV": 6.5, "direct_absorption_at_589_nm_per_μm": 0, "efficiency_of_an_ideal_solar_cell_0.5_μm_thick_by_direct_absorption_percent": 0.1}, "structure": {"cell": {"a": 8.694, "b": 6.988, "c": 9.36, "beta": 97.47}, "sites": [["Fe", "2a", 0, 0, 0], ["Fe", "2d", 0.5, 0, 0.5], ["H", "4e", 0.0396, 0.1486, 0.2765], ["H", "4e", 0.1658, 0.0423, 0.6221], ["H", "4e", 0.2057, 0.0972, 0.2328], ["H", "4e", 0.2623, 0.6224, 0.4491], ["H", "4e", 0.293, 0.0977, 0.9786], ["H", "4e", 0.4101, 0.7458, 0.7449], ["C", "4e", 0.1678, 0.6002, 0.0724], ["C", "4e", 0.4748, 0.2003, 0.2113], ["O", "4e", 0.0576, 0.7123, 0.0875], ["O", "4e", 0.0965, 0.1172, 0.1947], ["O", "4e", 0.2232, 0.007, 0.9229], ["O", "4e", 0.2805, 0.6411, 0.0053], ["O", "4e", 0.4056, 0.0906, 0.2875], ["O", "4e", 0.4189, 0.2469, 0.5861]], "relaxed_in": "r²SCAN+U+rVV10 (U = 2.5 eV on Fe)", "starting_structure": "a calculated one from the Materials Project"}, "ground_state": {"method": "r²SCAN+U+rVV10", "program": "dft", "energy_above_hull_meV_per_atom": 84, "magnetic_order": "antiferromagnetic"}, "notes_on_the_results": {"notes": ["Every transition is moved up by 0.69 eV, which makes the least direct gap 3.60 eV, as in HSE06. That is also its band gap.", "The transition across r²SCAN+U+rVV10's least direct gap, at the zone-boundary point k = (0.5, 0.5, 0), is forbidden or nearly so: its Kane energy 2|p|²/m is under 0.01 eV. No transition at that point up to 3.0 eV higher has a mean Kane energy of 1 eV.", "Direct absorption that is under 1 per μm, but can still matter in a thick piece, begins at the least direct gap of 3.60 eV.", "Some polarisation reaches 1 per μm at 3.99 eV, and at 5.09 eV all of them do, a spread of 1.10 eV. The first polarisation lies at 3° from a and the last at 24° from c, 71° apart. In between, the strongest absorption falls back to 0.10 per μm, at 4.50 eV.", "Up to 11 eV, the mean ε₂, smoothed by 0.1 eV, has peaks of 0.21 at 5.2 eV and 2.4 at 7.7 eV."]}, "run_times": {"this_property": ["HSE06 single point with band energies (60 atoms, 18 k-points, bands at 6 k-points, spin-polarised): 1.8 min on 32 vCPUs (AMD EPYC).", "r²SCAN+U+rVV10 single point with independent-particle optics (60 atoms, 72 k-points, 292 bands, k·p interpolation between the k-points, spin-polarised): 3.9 min on 16 vCPUs (AMD EPYC).", "r²SCAN+U+rVV10 single point with independent-particle optics (60 atoms, 72 k-points, 1 k-point for the optics, 103 empty bands, spin-polarised): 4.4 min on 16 vCPUs (AMD EPYC).", "Together these used 3.2 vCPU-hours."]}}